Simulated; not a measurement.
{"formula": "Sm3CuSiS7", "space_group": "P6_3", "property": "phonon spectrum", "method": {"name": "harmonic phonons by finite displacements in r²SCAN", "program": "Our DFT code for the forces and phonopy 4.13 for the interpolation, with our own scripts for the force constants and sums", "known_error": "In our tests of r²SCAN on insulators without moments, the highest optical frequency at Γ, without any longitudinal shift, was typically 1.3% from the measured one (91 crystals) and the entropy at 298 K 1.2% (62), with nine in ten within about 6 and 4%, but one soft polar mode was 30% too low."}, "notes": ["The force constants are from frozen waves at 4 distinct wavevectors, on a superlattice that is at least 11 Å across.", "The LO–TO splitting is from Born charges and ε∞ found by perturbation theory in our DFT code with r²SCAN.", "The optical frequencies at Γ are without the shift of the longitudinal modes.", "The sums over the modes are given whether or not the crystal survives to each temperature, and leave out anharmonicity and thermal expansion.", "The sums also lack the part of the 4f electrons that are held in the core.", "An instability between the calculated wavevectors could be missed, as could a weak one to a uniform strain.", "The Debye temperature is that of a Debye spectrum with the same mean frequency, and can lie far from the usual one, which rests on the sound waves.", "The dispersion's lines are in the reciprocal axes of the conventional cell, and run from Γ up to the wave that doubles the primitive cell. A point with * is interpolated, which is least sure for the lowest branches, and can make a real mode imaginary. At ζ = 0 the longitudinal modes have their shift for that direction.", "Our tests of these vibrations against measurement had no crystal with a partly filled 4f shell in the core.", "The remaining notes are on the crystal's structure and ground state.", "Sm is calculated as trivalent, with its 4f electrons held in the core, so their moment and levels are left out. Its PAW file is pslibrary's, regenerated with an added f projector that was set by agreement with VASP.", "Sm's empty 4f level may really lie below the conduction band, and narrow the gap.", "r²SCAN puts Cu's and Ag's filled d levels too high, so such a compound's gap is typically 0.6 to 1.1 eV too narrow, and can close."], "values": {"has_imaginary_modes": false, "highest_frequency_cm-1": 571, "optical_frequencies_at_gamma_cm-1": [52, 74, 79, 79, 82, 82, 89, 89, 89, 94, 98, 108, 108, 111, 111, 118, 118, 130, 130, 130, 140, 140, 141, 152, 152, 156, 171, 175, 175, 176, 181, 181, 194, 194, 212, 218, 221, 221, 228, 228, 230, 230, 245, 250, 259, 259, 267, 267, 268, 290, 292, 292, 299, 303, 303, 306, 316, 324, 324, 327, 327, 398, 400, 500, 500, 517, 517, 552, 557], "highest_longitudinal_frequency_at_gamma_cm-1": 570, "frequencies_at_zone_boundary_cm-1": {"M": [45, 47, 49, 53, 74, 75, 79, 81, 84, 89, 91, 92, 93, 98, 99, 99, 103, 107, 113, 120, 124, 132, 132, 139, 139, 145, 154, 159, 163, 170, 172, 175, 181, 184, 185, 190, 190, 212, 218, 223, 224, 225, 227, 230, 231, 243, 250, 260, 261, 267, 279, 282, 289, 290, 299, 301, 305, 305, 312, 317, 323, 324, 326, 327, 398, 399, 500, 510, 518, 521, 554, 556], "A": [67, 67, 69, 69, 77, 77, 79, 79, 81, 81, 88, 88, 101, 101, 116, 116, 117, 117, 120, 120, 121, 121, 128, 128, 139, 139, 145, 145, 178, 178, 178, 178, 188, 188, 196, 196, 208, 208, 214, 214, 235, 235, 236, 236, 240, 240, 258, 258, 261, 261, 271, 271, 288, 288, 297, 297, 304, 304, 308, 308, 323, 323, 324, 324, 404, 404, 509, 509, 510, 510, 569, 569], "L": [70, 70, 72, 72, 76, 76, 79, 79, 85, 85, 91, 91, 93, 93, 111, 111, 119, 119, 123, 123, 124, 124, 129, 129, 140, 140, 142, 142, 176, 176, 178, 178, 187, 187, 198, 198, 211, 211, 217, 217, 227, 227, 235, 235, 242, 242, 253, 253, 268, 268, 271, 271, 289, 289, 292, 292, 302, 302, 313, 313, 322, 322, 325, 325, 404, 404, 510, 510, 511, 511, 567, 567]}, "dispersion_cm-1": {"(ζ, 0, 0)": {"ζ = 0": [0, 0, 0, 52, 74, 79, 79, 82, 82, 89, 89, 89, 94, 98, 108, 108, 111, 111, 118, 118, 130, 130, 130, 140, 141, 152, 152, 156, 158, 171, 175, 176, 178, 181, 181, 194, 195, 212, 218, 221, 221, 228, 228, 230, 231, 245, 250, 259, 267, 267, 268, 290, 292, 292, 298, 299, 303, 306, 307, 316, 324, 324, 327, 327, 398, 399, 499, 516, 517, 517, 552, 557], "ζ = 1/4*": [26, 28, 46, 54, 68, 77, 77, 82, 83, 87, 89, 91, 97, 98, 103, 105, 106, 109, 119, 121, 125, 131, 132, 138, 141, 148, 153, 155, 164, 170, 173, 176, 180, 182, 184, 191, 192, 212, 218, 222, 223, 226, 227, 230, 231, 244, 250, 259, 263, 267, 274, 287, 290, 292, 297, 302, 303, 306, 308, 316, 324, 325, 326, 327, 398, 399, 500, 513, 518, 520, 553, 557], "ζ = 1/2": [45, 47, 49, 53, 74, 75, 79, 81, 84, 89, 91, 92, 93, 98, 99, 99, 103, 107, 113, 120, 124, 132, 132, 139, 139, 145, 154, 159, 163, 170, 172, 175, 181, 184, 185, 190, 190, 212, 218, 223, 224, 225, 227, 230, 231, 243, 250, 260, 261, 267, 279, 282, 289, 290, 299, 301, 305, 305, 312, 317, 323, 324, 326, 327, 398, 399, 500, 510, 518, 521, 554, 556]}, "(ζ, ζ, 0)": {"ζ = 0": [0, 0, 0, 52, 74, 79, 79, 82, 82, 89, 89, 89, 94, 98, 108, 108, 111, 111, 118, 118, 130, 130, 130, 140, 141, 152, 152, 156, 158, 171, 175, 176, 178, 181, 181, 194, 195, 212, 218, 221, 221, 228, 228, 230, 231, 245, 250, 259, 267, 267, 268, 290, 292, 292, 298, 299, 303, 306, 307, 316, 324, 324, 327, 327, 398, 399, 499, 516, 517, 517, 552, 557], "ζ = 1/3*": [48, 53, 59, 59, 61, 61, 78, 86, 86, 92, 93, 93, 94, 97, 97, 98, 105, 111, 111, 121, 123, 123, 137, 137, 138, 148, 148, 163, 163, 170, 171, 179, 179, 182, 187, 187, 191, 215, 215, 222, 226, 226, 229, 229, 232, 243, 250, 261, 263, 263, 281, 282, 282, 296, 296, 303, 303, 305, 312, 318, 322, 322, 327, 327, 399, 399, 500, 514, 514, 522, 555, 555], "ζ = 1/2": [45, 47, 49, 53, 74, 75, 79, 81, 84, 89, 91, 92, 93, 98, 99, 99, 103, 107, 113, 120, 124, 132, 132, 139, 139, 145, 154, 159, 163, 170, 172, 175, 181, 184, 185, 190, 190, 212, 218, 223, 224, 225, 227, 230, 231, 243, 250, 260, 261, 267, 279, 282, 289, 290, 299, 301, 305, 305, 312, 317, 323, 324, 326, 327, 398, 399, 500, 510, 518, 521, 554, 556]}, "(0, 0, ζ)": {"ζ = 0": [0, 0, 0, 55, 77, 79, 79, 82, 82, 89, 89, 89, 94, 98, 108, 108, 111, 111, 118, 118, 130, 130, 130, 140, 140, 143, 152, 152, 157, 171, 175, 175, 181, 181, 194, 194, 212, 216, 221, 221, 228, 228, 229, 230, 230, 248, 250, 259, 259, 267, 267, 268, 292, 292, 298, 299, 303, 303, 306, 320, 324, 324, 327, 327, 398, 400, 499, 499, 517, 517, 557, 570], "ζ = 1/4*": [39, 40, 62, 65, 76, 76, 78, 80, 85, 86, 86, 90, 95, 97, 111, 112, 113, 114, 119, 120, 127, 129, 131, 139, 142, 144, 145, 149, 168, 170, 178, 178, 179, 182, 190, 197, 211, 213, 215, 220, 230, 230, 232, 232, 240, 246, 251, 258, 264, 264, 265, 273, 291, 294, 295, 298, 301, 304, 305, 315, 323, 325, 325, 325, 400, 403, 503, 503, 515, 515, 562, 571], "ζ = 1/2": [67, 67, 69, 69, 77, 77, 79, 79, 81, 81, 88, 88, 101, 101, 116, 116, 117, 117, 120, 120, 121, 121, 128, 128, 139, 139, 145, 145, 178, 178, 178, 178, 188, 188, 196, 196, 208, 208, 214, 214, 235, 235, 236, 236, 240, 240, 258, 258, 261, 261, 271, 271, 288, 288, 297, 297, 304, 304, 308, 308, 323, 323, 324, 324, 404, 404, 509, 509, 510, 510, 569, 569]}}, "density_of_states": {"bin_width_cm-1": 40, "percent_of_modes": [1, 9, 16, 13, 11, 12, 10, 12, 6, 1, 2, 0, 5, 1, 2]}, "mean_frequency_cm-1": 220, "mean_frequency_by_element_cm-1": {"Sm": 106, "Cu": 146, "Si": 397, "S": 253}, "debye_temperature_of_the_mean_frequency_K": 421, "widest_gap_cm-1": 95, "branch_groups": [{"branches": 64, "range_cm-1": [0, 327], "kinetic_energy_percent": {"S": 59, "Sm": 28}}, {"branches": 2, "range_cm-1": [398, 404], "kinetic_energy_percent": {"S": 99}}, {"branches": 4, "range_cm-1": [499, 522], "kinetic_energy_percent": {"Si": 62, "S": 38}}, {"branches": 2, "range_cm-1": [552, 571], "kinetic_energy_percent": {"Si": 63, "S": 37}}], "zero_point_energy_meV_per_atom": 40.9, "vibrational_free_energy_meV_per_atom": {"50 K": 40, "100 K": 37, "200 K": 22, "298 K": -4, "600 K": -124, "1000 K": -341}, "vibrational_entropy_J_per_K_mol_atoms": {"50 K": 2.8, "100 K": 9.2, "200 K": 20.8, "298 K": 29.2, "600 K": 45.6, "1000 K": 58.1}, "isochoric_heat_capacity_J_per_K_mol_atoms": {"50 K": 5.8, "100 K": 13.1, "200 K": 19.9, "298 K": 22.3, "600 K": 24.2, "1000 K": 24.7}, "isochoric_specific_heat_at_298_K_J_per_g_K": 0.348, "mean_on_site_force_constant_N_per_m": {"Sm": 120, "Cu": 106, "Si": 310, "S": 140}, "rms_displacement_along_one_axis_at_298_K_Å": {"Sm": 0.083, "Cu": 0.104, "Si": 0.079, "S": 0.086}, "rms_displacement_along_one_axis_at_0_K_Å": {"Sm": 0.035, "Cu": 0.048, "Si": 0.047, "S": 0.05}, "rms_displacement_by_axis_at_298_K_Å": {"Sm": {"c": 0.087, "perpendicular to c": 0.081}, "Cu": {"c": 0.128, "perpendicular to c": 0.089}, "Si": {"c": 0.073, "perpendicular to c": 0.082}, "S": {"c": 0.088, "perpendicular to c": 0.085}}}, "structure": {"cell": {"a": 10.063, "c": 5.738}, "sites": [["Sm", "6c", 0.1257, 0.357, 0], ["Cu", "2a", 0, 0, 0.47], ["Si", "2b", "1/3", "2/3", 0.5881], ["S", "2b", "1/3", "2/3", 0.2222], ["S", "6c", 0.0892, 0.253, 0.4813], ["S", "6c", 0.1106, 0.5866, 0.7327]], "relaxed_in": "r²SCAN", "starting_structure": "a calculated one from the Materials Project"}, "ground_state": {"method": "r²SCAN", "program": "our DFT code", "energy_above_hull_meV_per_atom": 0, "magnetic_order_without_4f_moments": "none"}, "notes_on_the_results": {"notes": ["The zone's boundary is listed only where a wave doubles the cell. The softest mode there has 68% of its kinetic energy on Sm and 21% on S, and moves the atoms mostly perpendicular to c. Sm moves furthest."]}, "run_times": {"this_property": ["Our DFT code, r²SCAN single point (24 atoms, 72 k-points): 57 s on 4 vCPUs (AMD EPYC).", "Our DFT code, r²SCAN single point, 108 runs: from 28 s (24 atoms, 72 k-points) to 1.7 min (48 atoms, 36 k-points) on 16 vCPUs (AMD EPYC), summing to 1.9 h.", "Our DFT code, r²SCAN DFPT permittivity and Born charges with their ground state (24 atoms, 45 k-points, 288-point k-mesh for the field's response in a reduced basis): 9.2 min on 16 vCPUs (AMD EPYC).", "phonopy, phonon spectrum and thermal properties from given force constants (24 atoms): 5 s on 4 vCPUs (AMD EPYC).", "phonopy, phonon density of states from given force constants (24 atoms): 3 s on 4 vCPUs (AMD EPYC).", "phonopy, phonon dispersion from given force constants (24 atoms): 2 s on 4 vCPUs (AMD EPYC).", "Together these used 33 vCPU-hours."]}}